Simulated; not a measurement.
{"formula": "GaVO2", "space_group": "C2/m", "property": "band gap", "method": {"name": "HSE06, without phonons or spin–orbit coupling", "program": "dft", "known_error": "In our tests HSE06 left no gap in two magnets that are measured to have one of about 1 eV or more."}, "notes": ["The calculation keeps the crystal's symmetry, so it could miss a gap that needs orbitals or charges to order, or atoms to pair.", "The remaining notes are on the crystal's structure and ground state.", "r²SCAN+U can choose the wrong magnetic order, or give one to a crystal that really has none.", "With a U, an order of the d orbitals can distort a crystal far more than it really does."], "caution": "The crystal's structure or ground state is in some doubt; see the notes after the results.", "values": {"band_gap_eV": 0.0, "sizes_of_the_largest_moments_within_atomic_spheres_μB": {"V": 1.48}}, "structure": {"cell": {"a": 5.075, "b": 2.898, "c": 6.46, "beta": 104.21}, "sites": [["Ga", "2a", 0, 0, 0], ["V", "2d", 0, 0.5, 0.5], ["O", "4i", 0.1063, 0, 0.3261]], "relaxed_in": "r²SCAN+U (U = 1 eV on V)", "starting_structure": "a calculated one from the Alexandria database"}, "ground_state": {"method": "r²SCAN+U", "program": "dft", "energy_above_hull_meV_per_atom": 179, "band_gap_eV": 0.0, "magnetic_order": "antiferromagnetic"}, "notes_on_the_results": {"notes": ["The remaining notes are on the crystal's structure and ground state.", "The crystal's relaxation began in space group R-3m with 4 atoms in the primitive cell, and didn't keep that symmetry.", "The crystal comes out as a metal with its U, which suits insulators: a U favours moments, and an order of charges or orbitals that would open a gap can be missed."]}, "run_times": {"this_property": ["HSE06 single point with band energies, 2 runs (8 atoms, 200 k-points, bands at 2 k-points, spin-polarised): 2.5 to 3.7 min each on 16 vCPUs (AMD EPYC).", "PBEsol+U single point, 2 runs (8 atoms, 30 k-points, spin-polarised): 2 to 4 s each on 4 vCPUs (AMD EPYC).", "PBEsol+U search for the lowest filling of the orbitals (8 atoms, 30 k-points, spin-polarised, light settings): 12 s on 4 vCPUs (AMD EPYC).", "Together these used 1.7 vCPU-hours."]}}